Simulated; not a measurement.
{"formula": "AgBr", "space_group": "Fm-3m", "property": "the electronic and static permittivities, Born charges and optical vibrations at Γ", "method": {"name": "the dielectric response, starting from the crystal as relaxed in r²SCANh", "program": "our DFT code", "run_in": "r²SCANh", "as_run": ["Our DFT code calculated the response to a field and the vibrations at Γ by perturbation theory in r²SCANh, for the relaxed crystal."], "by_quantity": ["birefringence: r²SCANh, of the electrons alone, at long wavelengths; in size", "refractive index: r²SCANh, of the electrons alone, at long wavelengths"], "in_general": "Perturbation theory gives the electronic permittivity and, except in most magnets, the Born charges. Where it can't take the ground state's functional, another stands in. Harmonic vibrations give the ions' part. Against measurements, r²SCAN's electronic permittivity was typically 5% off (HSE06's 2%), at worst 31% high or 66% low, and the top frequency 3%. Across 120 crystals, r²SCAN's static permittivity was typically 4% off below 20, and 21% above. Our DFT code gives the electrons' response and force constants. A repeat uses VASP. Our own scripts take slopes where runs give only forces or Berry phases, impose symmetry and sum rules, find the modes, and apply Gonze and Lee's formulas."}, "notes": ["Our DFT code calculated the response to a field and the vibrations at Γ by perturbation theory in r²SCANh, for the relaxed crystal."], "structure": {"cell": {"a": 5.792}, "sites": [["Ag", "4a", 0, 0, 0], ["Br", "4b", 0.5, 0.5, 0.5]], "relaxed_in": "r²SCANh", "starting_structure": "a measured one from the Crystallography Open Database"}, "values": {"electronic_permittivity": 4.85, "static_permittivity": 12.3, "refractive_index": 2.203, "birefringence": 0, "lowest_optical_vibration_at_Γ_in_cm⁻¹": 81, "highest_vibration_at_Γ_without_the_longitudinal_shift_in_cm⁻¹": 81, "highest_vibration_at_Γ_with_the_longitudinal_shift_in_cm⁻¹": 129}, "notes_on_the_results": {"notes": ["Electronic permittivity ε∞, with the ions held: 4.85. Well below the gap and above the vibrations, the mean gives a refractive index of 2.203.", "Born charges in e, as means over directions: Ag +1.49, Br −1.49.", "Static permittivity, with the ions free and the cell held: 12.3. The ions' part comes from the vibration at 81 cm⁻¹, whose kinetic energy is 57% Br and 43% Ag.", "Optical vibrations at Γ, without the longitudinal shift, in cm⁻¹: 81* (×3). Those marked * are infrared-active. With the field that a long polar wave brings, the highest frequency in any direction is 129 cm⁻¹."]}, "run_times": {"this_calculation": ["Our DFT code, r²SCANh DFPT Γ-point phonons with their ground state (2 atoms, 6×6×6 k-mesh): 18 s on 16 vCPUs (Intel Xeon).", "Our DFT code, r²SCANh single point (2 atoms, 4×4×4 k-mesh): 5 s on 16 vCPUs (Intel Xeon).", "Our DFT code, r²SCANh DFPT permittivity and Born charges with their ground state, 2 runs (2 atoms): 6 s (4×4×4 k-mesh) and 11 s (6×6×6 k-mesh) on 16 vCPUs (Intel Xeon).", "Together these used 11 vCPU-minutes."]}}